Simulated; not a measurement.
{"formula": "BiRhS2", "space_group": "R-3m", "property": "relaxed structure and formation energy", "method": {"name": "r²SCAN", "program": "our DFT code", "known_error": "On compounds other than oxides and halides in our tests, it missed measured formation enthalpies by 0.06 eV per atom and volumes by 1.6% on average. Its competing phases and elements may have used any of our builds. Put on one zero, their energies agreed within 0.13 meV per atom in nine of ten, but about one magnetic run in fifty ended in another state."}, "notes": ["A learned potential took the relaxation's first steps, and DFT finished it. No distortion of lower symmetry was looked for, except any that an order of spins or orbitals brings, so the crystal may be unstable against one.", "The values with spin–orbit coupling rest on a further run, with no atom moved. All the others leave it out. In our tests on six compounds, our DFT code and VASP differed by 0.01 eV per atom on average in the coupling's effect on the formation energy.", "The hull is built from a list of measured and predicted phases of these elements, in the same method. Most of those were relaxed by a learned potential and then loosely by DFT, which in a few left the potential's cell as it was.", "In our tests the cohesive energies of 22 transition metals missed by 0.4 eV per atom on average, and a compound carries its elements' errors in proportion.", "Without spin–orbit coupling, which lowers free atoms of Tl, Pb, Bi and Po, the cohesive energy is too high.", "The states at the Fermi level are averaged over about 0.1 eV.", "The formation energy is relative to rhombohedral Bi, fcc Rh and orthorhombic S₈.", "Our list of phases has no other structure of this formula, so none was compared."], "values": {"formation_energy_eV_per_atom": -0.468, "energy_above_hull_meV_per_atom": 47, "cohesive_energy_eV_per_atom": 3.88, "band_gap_eV": 0.0, "states_at_fermi_level_per_eV_per_atom": 0.14, "unenhanced_sommerfeld_coefficient_mJ_per_K2_per_mol_of_atoms": 0.34, "density_g_per_cm3": 7.15, "volume_Å3_per_atom": 21.83, "magnetic_order": "none", "formation_energy_with_spin_orbit_eV_per_atom": -0.454, "band_gap_with_spin_orbit_eV": 0.0, "states_at_fermi_level_with_spin_orbit_per_eV_per_atom": 0.16, "dimensions_of_bonding": 3, "is_polar": false, "nearest_neighbours_Å": {"Rh–S": 2.37, "Bi–S": 2.83}, "neighbours": {"Bi": "2 S at 2.83 Å (180° apart)", "Rh": "6 S at 2.37 Å [RhS₆ octahedron, angles 83 to 97°]", "S": "3 Rh at 2.37 Å and 1 Bi at 2.83 Å"}, "shortest_distances_of_other_pairs_Å": {"Bi–Bi": 3.54, "Rh–Rh": 3.54}, "lowest_mixture_of_other_formulas": [{"formula": "BiRhS", "space_group": "P2_13", "share_of_atoms": 0.375, "formation_energy_eV_per_atom": -0.496, "structure_is_from": "the Materials Project"}, {"formula": "Bi2S3", "space_group": "Pnma", "share_of_atoms": 0.312, "formation_energy_eV_per_atom": -0.427, "structure_is_from": "the Materials Project"}, {"formula": "Rh2S3", "space_group": "Pbcn", "share_of_atoms": 0.312, "formation_energy_eV_per_atom": -0.626, "structure_is_from": "the Materials Project"}], "energy_above_that_mixture_meV_per_atom": 47}, "structure": {"cell": {"a": 3.537, "c": 24.188}, "sites": [["Bi", "3a", 0, 0, 0], ["Rh", "3b", 0, 0, 0.5], ["S", "6c", 0, 0, 0.117]], "relaxed_in": "r²SCAN", "before_relaxation": {"source": "a calculated one from the Alexandria database", "space_group": "R-3m", "cell": {"a": 3.566, "c": 24.207}, "sites": [["Bi", "3a", 0, 0, 0], ["Rh", "3b", 0, 0, 0.5], ["S", "6c", 0, 0, 0.1173]]}}, "notes_on_the_results": {"notes": ["Through its 6 S, Rh shares edges with 6 Rh. That count leaves out Bi.", "No lower state came from starting with parallel spins."]}, "run_times": {"relaxation_and_ground_state": ["The learned potential PET-MAD, first guess at the structure, which DFT may not use (4 atoms): 16 s on 4 vCPUs (AMD EPYC).", "Our DFT code, r²SCAN single point, 4 runs (4 atoms): from 6 s (121 k-points, spin-polarised) to 11 s (432 k-points, spin-polarised, light settings) on 4 vCPUs (Intel Xeon), summing to 34 s.", "Our DFT code, r²SCAN relaxation (4 atoms, 512 k-points, 5 steps): 14 s on 4 vCPUs (Intel Xeon).", "Our DFT code, r²SCAN relaxation (4 atoms, 2,700 k-points, 5 steps): 13 s on 16 vCPUs (Intel Xeon).", "Our DFT code, r²SCAN single point with band energies (4 atoms, 578 k-points, bands at 267 k-points): 19 s on 4 vCPUs (Intel Xeon).", "Our DFT code, r²SCAN single point with density of states (4 atoms, 2,000 k-points): 27 s on 4 vCPUs (Intel Xeon).", "Our DFT code, r²SCAN+SOC single point with density of states (4 atoms, 2,000 k-points): 16 s on 16 vCPUs (Intel Xeon).", "Together these used 15 vCPU-minutes."]}}